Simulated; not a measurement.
{"formula": "RbPdH3", "space_group": "P6_3/mmc", "property": "band gap", "method": {"name": "HSE06, without phonons or spin–orbit coupling", "program": "dft", "known_error": "In our tests HSE06 closed several narrow gaps, of up to 0.3 eV, and an optical one of 0.75 eV. A zero can also be false where the real crystal has a lower symmetry."}, "values": {"band_gap_eV": 0.0}, "structure": {"cell": {"a": 5.976, "c": 5.25}, "sites": [["Rb", "2c", "1/3", "2/3", 0.25], ["Pd", "2a", 0, 0, 0], ["H", "6h", 0.8807, 0.7614, 0.25]], "relaxed_in": "r²SCAN", "starting_structure": "a calculated one, made by putting other elements into a structure from the Materials Project or the Crystallography Open Database and relaxing it with the learned potential PET-OMat"}, "ground_state": {"method": "r²SCAN", "program": "dft", "energy_above_hull_meV_per_atom": 36, "band_gap_eV": 0.0, "magnetic_order": "none"}, "notes_on_the_results": {"notes": ["The valence and conduction bands overlap, by at least 0.24 eV."]}, "run_times": {"this_property": ["HSE06 single point with band energies (10 atoms, 5×5×5 k-mesh, bands at 8 k-points): 30 s on 16 vCPUs (Intel Xeon).", "HSE06 single point (10 atoms, 5×5×5 k-mesh): 21 s on 16 vCPUs (Intel Xeon).", "Together these used 14 vCPU-minutes."]}}